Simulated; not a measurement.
{"formula": "Cs2CdSn3Se8", "space_group": "P2_12_12_1", "property": "the gap and the moments in a hybrid functional", "method": {"name": "a hybrid functional, starting from the crystal as relaxed in r²SCAN+rVV10", "program": "dft", "settings": {"hybrid": "PBE0"}, "run_in": "PBE0", "as_run": ["The DFT code calculated the crystal as relaxed in r²SCAN+rVV10, with no atom moved, in PBE0, which has 25% exact exchange at every range, with the rest of exchange and correlation from PBE."], "in_general": "Bands and any moments are made self-consistent in the hybrid from the ground state's magnetic order, with atoms held and without spin–orbit coupling. The less a crystal screens, the more exact exchange it needs. In our tests against 125 nonmagnetic solids' measured gaps, HSE06 was mostly nearer where PBE0 gave under 5 eV, which averaged 0.5 too wide. PBE0 was nearer above. Beyond 6.5 eV both fell short. The DFT code gives the levels and the moments, and our own scripts find the band edges among them."}, "notes": ["The DFT code calculated the crystal as relaxed in r²SCAN+rVV10, with no atom moved, in PBE0, which has 25% exact exchange at every range, with the rest of exchange and correlation from PBE."], "structure": {"cell": {"a": 7.962, "b": 12.67, "c": 18.559}, "sites": [["Cs", "4a", 0.2442, 0.1844, 0.1565], ["Cs", "4a", 0.249, 0.8787, 0.0499], ["Cd", "4a", 0.0169, 0.9978, 0.3461], ["Sn", "4a", 0.0077, 0.479, 0.6535], ["Sn", "4a", 0.2341, 0.4258, 0.9847], ["Sn", "4a", 0.2393, 0.4433, 0.3231], ["Se", "4a", 0.0088, 0.1163, 0.9499], ["Se", "4a", 0.0151, 0.107, 0.7376], ["Se", "4a", 0.0253, 0.8751, 0.2298], ["Se", "4a", 0.0337, 0.8682, 0.4587], ["Se", "4a", 0.2358, 0.6323, 0.1588], ["Se", "4a", 0.2352, 0.6239, 0.9542], ["Se", "4a", 0.2411, 0.8596, 0.8506], ["Se", "4a", 0.2411, 0.6418, 0.3546]], "relaxed_in": "r²SCAN+rVV10", "starting_structure": "a measured one from the Crystallography Open Database"}, "values": {"band_gap_by_PBE0_in_eV": 2.67}, "notes_on_the_results": {"notes": ["Band gap (PBE0): 2.67 eV, direct, at Γ. r²SCAN+rVV10's own gap is 1.53 eV, and direct."]}, "run_times": {"this_calculation": ["PBE0 single point with band energies (56 atoms, 4 k-points, bands at 1 k-point): 3.6 min on 32 vCPUs (AMD EPYC)."]}}